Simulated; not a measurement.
{"formula": "K3La(AsO4)2", "space_group": "P2_1", "property": "relaxed structure and formation energy", "method": {"name": "r²SCAN", "program": "dft", "known_error": "On oxides and halides in our tests, it missed measured formation enthalpies by 0.07 eV per atom and volumes by 1% on average. Its competing phases and elements may have used any of our builds. Put on one zero, their energies agreed within 0.13 meV per atom in nine of ten, but about one magnetic run in fifty ended in another state."}, "notes": ["A learned potential took the relaxation's first steps, and DFT finished it. No distortion of lower symmetry was looked for, except any that an order of spins or orbitals brings, so the crystal may be unstable against one.", "The hull is built from a list of measured and predicted phases of these elements, in the same method. Most of those were relaxed by a learned potential and then loosely by DFT, which in a few left the potential's cell as it was.", "A label such as K1 counts that element's sites, in the structure's order.", "Our list of phases has no other structure of this formula, so none was compared.", "The gap in r²SCAN is typically 20 to 30% too narrow, by our tests."], "values": {"formation_energy_eV_per_atom": -2.23, "energy_above_hull_meV_per_atom": 0, "cohesive_energy_eV_per_atom": 4.73, "band_gap_eV": 4.9, "gap_is_direct": true, "least_direct_gap_eV": 4.9, "density_g_per_cm3": 3.98, "volume_Å3_per_atom": 15.91, "magnetic_order": "none", "dimensions_of_bonding": 3, "is_polar": true, "nearest_neighbours_Å": {"As–O": 1.67, "La–O": 2.38, "K–O": 2.63}, "neighbours": {"K1": "9 O at 2.68 to 3.24 Å", "K2": "11 O at 2.65 to 3.42 Å and 2 As at 3.35 and 3.38 Å [2 more As at 3.56 to 3.59 Å]", "K3": "10 O at 2.63 to 3.25 Å", "La": "8 O at 2.38 to 2.90 Å", "As1": "4 O (1 at 1.67, 1 at 1.69 and 2 at 1.70 Å) [AsO₄ tetrahedron]", "As2": "4 O (3 at 1.69 and 1 at 1.70 Å) and 2 K at 3.38 and 3.42 Å", "O1": "1 As at 1.67 Å and 5 K at 2.63 to 3.24 Å", "O2, O3, O4, O5, O6 and O7": "1 As at 1.69 to 1.70 Å, 1 La at 2.38 to 2.63 Å and 4 K at 2.68 to 3.42 Å", "O8": "1 As at 1.70 Å, 2 La at 2.63 and 2.90 Å and 1 K at 2.65 Å"}, "shortest_distances_of_other_pairs_Å": {"K–As": 3.34, "K–K": 3.6, "K–La": 3.86}, "lowest_mixture_of_other_formulas": [{"formula": "K3AsO4", "space_group": "Pnma", "share_of_atoms": 0.571, "formation_energy_eV_per_atom": -1.88, "structure_is_by_analogy": true}, {"formula": "LaAsO4", "space_group": "P2_1/c", "share_of_atoms": 0.429, "formation_energy_eV_per_atom": -2.608, "structure_is_from": "the Materials Project"}], "energy_above_that_mixture_meV_per_atom": -38}, "structure": {"cell": {"a": 7.618, "b": 5.882, "c": 9.946, "beta": 91.35}, "sites": [["K", "2a", 0.0088, 0, 0.1928], ["K", "2a", 0.1408, 0.5113, 0.407], ["K", "2a", 0.3062, 0.9878, 0.9171], ["La", "2a", 0.4908, 0.484, 0.7089], ["As", "2a", 0.2557, 0.4871, 0.0841], ["As", "2a", 0.301, 0.0143, 0.574], ["O", "2a", 0.0382, 0.4733, 0.0994], ["O", "2a", 0.2095, 0.9923, 0.4178], ["O", "2a", 0.2216, 0.2439, 0.6557], ["O", "2a", 0.2618, 0.7775, 0.6645], ["O", "2a", 0.318, 0.4828, 0.9217], ["O", "2a", 0.3335, 0.7299, 0.1562], ["O", "2a", 0.3504, 0.2623, 0.1649], ["O", "2a", 0.4831, 0.5706, 0.4489]], "relaxed_in": "r²SCAN", "before_relaxation": {"source": "a calculated one from the Materials Project", "space_group": "P2_1", "cell": {"a": 7.689, "b": 5.927, "c": 10.082, "beta": 91.65}, "sites": [["K", "2a", 0.0107, 0, 0.1912], ["K", "2a", 0.1404, 0.5021, 0.4042], ["K", "2a", 0.3153, 0.9883, 0.9175], ["La", "2a", 0.4903, 0.4829, 0.7075], ["As", "2a", 0.2531, 0.4889, 0.0844], ["As", "2a", 0.2982, 0.0093, 0.5733], ["O", "2a", 0.0332, 0.4774, 0.0979], ["O", "2a", 0.212, 0.9892, 0.414], ["O", "2a", 0.2174, 0.2424, 0.6543], ["O", "2a", 0.2528, 0.7674, 0.6618], ["O", "2a", 0.3193, 0.4813, 0.9219], ["O", "2a", 0.3328, 0.7357, 0.1556], ["O", "2a", 0.348, 0.2627, 0.1685], ["O", "2a", 0.4836, 0.5628, 0.4443]]}}, "notes_on_the_results": {"notes": ["Through its 8 O, La shares edges with 2 As, and corners with 2 La and 4 As. Through its 4 O, As1 shares corners with 3 La. Through its 4 O, As2 shares edges with 2 La, and a corner with 1 La. That count leaves out K.", "The formation energy is relative to bcc K, double hcp La, black As (not its usual form) and O₂ molecules.", "No moments survive from a start with parallel spins.", "The band gap is direct, at Γ. The valence bands are as high at a point near k = (0.26, 0, −0.07), to within 0.01 eV. Here k is in the reciprocal axes of the conventional cell."]}, "run_times": {"relaxation_and_ground_state": ["The learned potential PET-MAD, first guess at the structure, which DFT may not use (28 atoms): 10 s on 4 vCPUs (AMD EPYC).", "r²SCAN single point, 2 runs (28 atoms): 19 s (24 k-points, spin-polarised) and 23 s (90 k-points) on 16 vCPUs (AMD EPYC).", "r²SCAN relaxation (28 atoms, 24 k-points, 5 steps): 22 s on 16 vCPUs (AMD EPYC).", "r²SCAN single point with band energies, 2 runs (28 atoms, 24 k-points): 19 s (bands at 20 k-points) and 64 s (bands at 73 k-points) on 16 vCPUs.", "Together these used 40 vCPU-minutes."]}}